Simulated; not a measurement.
{"formula": "CaY3As4", "space_group": "P2/c", "property": "relaxed structure and formation energy", "method": {"name": "r²SCAN+rVV10", "program": "dft"}, "notes": ["A learned potential took the relaxation's first steps, and DFT finished it. No distortion of lower symmetry was looked for, except any that an order of spins or orbitals brings, so the crystal may be unstable against one.", "The hull is built from a list of measured and predicted phases of these elements, in the same method. Most of those were relaxed by a learned potential and then loosely by DFT, which in a few left the potential's cell as it was.", "In our tests the cohesive energies of 22 transition metals missed by 0.4 eV per atom on average, and a compound carries its elements' errors in proportion.", "The states at the Fermi level are averaged over about 0.1 eV.", "A label such as Y1 counts that element's sites, in the structure's order.", "Our list of phases has no other structure of this formula, so none was compared."], "values": {"formation_energy_eV_per_atom": -1.636, "energy_above_hull_meV_per_atom": 60, "cohesive_energy_eV_per_atom": 5.07, "band_gap_eV": 0.0, "states_at_fermi_level_per_eV_per_atom": 0.35, "unenhanced_sommerfeld_coefficient_mJ_per_K2_per_mol_of_atoms": 0.84, "density_g_per_cm3": 5.06, "volume_Å3_per_atom": 24.88, "magnetic_order": "none", "dimensions_of_bonding": 3, "is_polar": false, "nearest_neighbours_Å": {"Y–As": 2.87, "Ca–As": 2.95}, "neighbours": {"Ca": "6 As (2 at 2.95, 2 at 2.96 and 2 at 2.97 Å) [CaAs₆ octahedron]", "Y1": "6 As (4 at 2.91 and 2 at 2.92 Å) [YAs₆ octahedron]", "Y2": "6 As (2 at 2.87, 2 at 2.89 and 2 at 2.93 Å) [YAs₆ octahedron]", "Y3": "6 As (2 at 2.87, 2 at 2.92 and 2 at 2.93 Å) [YAs₆ octahedron]", "As1": "5 Y at 2.89 to 2.93 Å and 1 Ca at 2.96 Å", "As2": "4 Y (2 at 2.87, 1 at 2.91 and 1 at 2.92 Å) and 2 Ca at 2.95 and 2.97 Å"}, "lowest_mixture_of_other_formulas": [{"formula": "YAs", "space_group": "Fm-3m", "share_of_atoms": 0.75, "formation_energy_eV_per_atom": -1.831, "structure_is_from": "the Materials Project"}, {"formula": "CaAs", "space_group": "P-62m", "share_of_atoms": 0.25, "formation_energy_eV_per_atom": -1.292, "structure_is_from": "the Materials Project"}], "energy_above_that_mixture_meV_per_atom": 60}, "structure": {"cell": {"a": 7.153, "b": 8.271, "c": 7.142, "beta": 109.56}, "sites": [["Ca", "2e", 0, 0.1236, 0.25], ["Y", "2e", 0, 0.6263, 0.25], ["Y", "2f", 0.5, 0.3742, 0.25], ["Y", "2f", 0.5, 0.8762, 0.25], ["As", "4g", 0.2518, 0.3787, 0.5036], ["As", "4g", 0.2574, 0.1292, 0.999]], "relaxed_in": "r²SCAN+rVV10", "before_relaxation": {"source": "a calculated one from the Alexandria database", "space_group": "P2/c", "cell": {"a": 7.203, "b": 8.327, "c": 7.181, "beta": 109.56}, "sites": [["Ca", "2e", 0, 0.1236, 0.25], ["Y", "2e", 0, 0.6261, 0.25], ["Y", "2f", 0.5, 0.3742, 0.25], ["Y", "2f", 0.5, 0.8761, 0.25], ["As", "4g", 0.2518, 0.3788, 0.5037], ["As", "4g", 0.2575, 0.1294, 0.9989]]}}, "notes_on_the_results": {"notes": ["Through its 6 As, Ca shares edges with 2 Ca and 10 Y, and corners with 6 Y. Through its 6 As, Y1 shares edges with 4 Ca and 8 Y, and corners with 6 Y (Y–As–Y 177 to 178°). Through its 6 As, Y2 shares edges with 2 Ca and 10 Y, and corners with 4 Ca and 2 Y (Y–As–Y 178°). Through its 6 As, Y3 shares edges with 4 Ca and 8 Y, and corners with 2 Ca and 4 Y (Y–As–Y 177 to 178°).", "The formation energy is relative to fcc Ca, hcp Y (ferromagnetic in r²SCAN+rVV10, unlike the real metal; the moments lower that metal by about 40 meV per Y atom) and grey As.", "No lower state came from starting with parallel spins."], "on_the_method": {"known_error": "On compounds with a large volume per atom in our tests, it missed measured formation enthalpies by 0.06 eV per atom and volumes by 1.7% on average. Its competing phases and elements may have used any of our builds. Put on one zero, their energies agreed within 0.13 meV per atom in nine of ten, but about one magnetic run in fifty ended in another state."}}, "run_times": {"relaxation_and_ground_state": ["The learned potential PET-MAD, first guess at the structure, which DFT may not use (16 atoms): 11 s on 4 vCPUs (AMD EPYC).", "r²SCAN+rVV10 single point, 5 runs (16 atoms): from 15 s (36 k-points, spin-polarised) to 35 s (210 k-points) on 16 vCPUs (Intel Xeon), summing to 1.8 min.", "r²SCAN+rVV10 relaxation (16 atoms, 120 k-points, 4 steps): 14 s on 16 vCPUs (Intel Xeon).", "r²SCAN+rVV10 single point with band energies (16 atoms, 120 k-points, bands at 196 k-points): 41 s on 16 vCPUs (Intel Xeon).", "Together these used 44 vCPU-minutes."]}}